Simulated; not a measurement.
{"formula": "La2Pt5Al3", "space_group": "Ibam", "property": "optical response and colour of a metal", "method": {"name": "r²SCAN", "program": "dft", "known_error": "In our tests on 21 metals, its reflectance near 633 nm missed the measured one by 4 percentage points in the median, but by 19 to 28 in copper, TiN and AuAl₂, and in an earlier test by 38 in VN."}, "notes": ["The spectrum is that of independent particles, without local fields or spin–orbit coupling. The free electrons' damping isn't calculated, but taken as 0.1 eV. The transitions between bands are smeared by 0.1 eV, and their lifetimes, which would smooth peaks and dips, are left out.", "A reflectance is a flat surface's at normal incidence, and the colour is that of its mirror reflection in daylight. They and ε are means over polarisations. The film is free-standing and has that mean ε, and the sunlight is AM1.5G. The sphere is far smaller than the wavelength, and a value for a range is a mean over photon energy.", "r²SCAN misplaces the f levels of La, so the transitions from or to them are unreliable.", "The lowest plasmon is taken as the first energy at which ε₁ rises through zero with an ε₂ under 2, or under 5 if that zero is sharp. The strongest peak of energy loss can lie far higher. Over 8 eV ε₁ often grazes zero, so the plasmon can be many eV wide, and another zero could have counted. Its energy hasn't been tested against measurement."], "structure": {"cell": {"a": 9.892, "b": 13.325, "c": 5.914}, "sites": [["La", "8j", 0.2623, 0.1362, 0], ["Pt", "4a", 0, 0, 0.25], ["Pt", "8g", 0, 0.2227, 0.25], ["Pt", "8j", 0.1183, 0.3761, 0], ["Al", "4b", 0.5, 0, 0.25], ["Al", "8j", 0.1355, 0.8896, 0]], "relaxed_in": "r²SCAN", "starting_structure": "a calculated one from the Alexandria database"}, "values": {"unscreened_plasma_energy_of_free_electrons_eV": 2.68, "least_unscreened_plasma_energy_over_polarisations_eV": 2.5, "polarisation_of_plasmon_and_onset": "along b", "lowest_plasmon_eV": 11.68, "interband_onset_eV": null, "reflectance_percent": {"450 nm": 45, "550 nm": 49, "633 nm": 57, "650 nm": 57}, "permittivity_at_633_nm": {"ε1": -4.4, "ε2": 15}, "interband_ε2": {"0.5 eV": 91, "0.75 eV": 59, "1 eV": 42, "1.25 eV": 29, "1.5 eV": 23, "2 eV": 14, "3 eV": 11, "5 eV": 8.0}, "plasmonic_quality_−ε1/ε2_at_633_nm": 0.3, "colour_CIELAB": {"L*": 76, "a*": 5, "b*": 6, "C*": 8}, "sunlight_absorbed_by_an_opaque_piece_percent": 40, "daylight_through_a_10_nm_film_percent": 33, "width_of_hyperbolic_range_eV": 0.0, "absorption_of_a_small_sphere_in_water_um2_per_um3": {"400 to 700 nm": 20, "700 to 1350 nm": 5.4}, "mean_interband_ε2_from_800_to_2500_nm": 45}, "ground_state": {"method": "r²SCAN", "program": "dft", "energy_above_hull_meV_per_atom": 60, "magnetic_order": "none"}, "notes_on_the_results": {"notes": ["The free electrons' plasma energy is 2.68 eV (2.5 along a, 2.9 along b and 2.7 along c). The plasmon is given for light polarised along b, where the crystal conducts best. That polarisation's ε₁ first rises through zero at 2.44 eV, but with an ε₂ of 11 that is too damped to count as a plasmon. The lowest zero that is sharp, or has little loss, is the plasmon at 11.68 eV.", "For light polarised along b, the ε₂ of the transitions between bands is already over 1 at 0.3 eV, the lowest energy that is looked at, so no onset is given. A clear window, in which it stays under 1 just above the plasmon, is looked for only where the plasmon lies under 5 eV.", "At 633 nm, depending on the polarisation, it reflects 55% along a, 61% along b and 54% along c, a contrast of 7 points.", "The absorption of a small sphere of it in water has no strong, clear peak between 0.5 and 5 eV, but rises to 58 μm² per μm³ by 5 eV. The sphere's plasmon needs ε₁ near −3.5 and a small ε₂.", "From 2.32 eV to 4.27 eV, ε₁ is negative for one polarisation and positive for another, and that is the widest of several such stretches. But to count as hyperbolic it has to be larger in size than ε₂ in both, and no such range is 0.05 eV wide. Within that stretch it comes nearest at 2.49 eV, where ε is 2.1 + 8.7i along a, 0.24 + 11i along b and −3.6 + 15i along c."]}, "run_times": {"this_property": ["r²SCAN single point with independent-particle optics (20 atoms, 192 k-points, 96-point k-mesh for the optics, 333 bands, k·p interpolation between the k-points): 2.4 min on 16 vCPUs (Intel Xeon)."]}}